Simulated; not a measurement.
{"series": "Ru in place of Al at the grain boundaries of NiAl (CsCl type)", "what_changes": "the boundary", "about": "These values are gathered from the members' own records, and the series may have further members that aren't given here. A pair of members is compared in the methods that have both. The methods disagree on it if two put it in opposite orders, each by more than any stated margin, and it's otherwise too close to tell if one is within that margin. Signs are counted likewise. A percentage is null where the mean size is within the margin. Agreement between methods doesn't show that they're right.", "quantities": [{"quantity": "segregation energy, in eV: the guest's lowest form at the boundary less its lowest in the bulk, so negative where it's bound", "methods_and_checks": ["r²SCAN relaxations, from a learned potential's search, with the other methods as single points on those structures, scaled to their own lattices. They're at 0 K, with one guest in a small periodic cell. A guest is kept to its named sort of site, in the bulk too, though it may prefer another. In our tests on 6 cases in conducting compounds, twice the area moved the lowest segregation energy by 0.03 eV on average (3% of the mean size, and at most 0.05 eV), and the change in the work of separation by 0.02 eV on average (2% of the mean size, and at most 0.03 eV). Harder searches on other potentials found a form over 0.05 eV lower, in the bulk or at the boundary, in 1 of 20 random cases, and on the faces in 1 of 20. The wider cells were of NiAl, RuAl and TiN, the searches were in those, ZrN and TaN, and neither had a silicide or an antisite. Too few measurements could be compared to pass or fail our segregation energies in conducting compounds. Against the only one, a loosely measured free energy in NiAl, r²SCAN bound the guest too strongly, by 438% of the measured size."], "members": [{"member": "Σ3 (112)[1-10] symmetric tilt boundary", "note": "A form at the boundary that relaxed about 0.4 eV lower isn't counted, since in it the guest or a host's atom moved to the other element's site.", "r²SCAN": -0.54, "PBEsol": -0.49, "RPBE": -0.48}, {"member": "Σ3 (111)[1-10] symmetric tilt boundary", "r²SCAN": -0.62, "PBEsol": -0.54, "RPBE": -0.47}, {"member": "Σ7 (321)[-111] symmetric tilt boundary", "r²SCAN": -0.62, "PBEsol": -0.54, "RPBE": -0.48}, {"member": "Σ5 (210)[001] symmetric tilt boundary", "r²SCAN": -1.26, "PBEsol": -1.08, "RPBE": -1.06}, {"member": "Σ9 (221)[1-10] symmetric tilt boundary", "r²SCAN": -0.97, "PBEsol": -0.8, "RPBE": -0.82}, {"member": "Σ5 (310)[001] symmetric tilt boundary", "r²SCAN": -0.65, "PBEsol": -0.59, "RPBE": -0.57}], "agreement": {"margin": 0.05, "all methods": {"on_each_member's_sign": {"agree": 6, "disagree": 0}, "on_each_pair's_order": {"agree": 10, "disagree": 0, "too_close_to_tell": 5}}, "PBEsol against r²SCAN": {"on_each_member's_sign": {"agree": 6, "disagree": 0}, "on_each_pair's_order": {"agree": 10, "disagree": 0, "too_close_to_tell": 5}, "mean_difference": 0.103, "mean_absolute_difference_as_percent_of_the_mean_size": 13.3, "mean_absolute_difference_in_changes_between_members_as_percent_of_their_mean_size": 20.9}, "RPBE against r²SCAN": {"on_each_member's_sign": {"agree": 6, "disagree": 0}, "on_each_pair's_order": {"agree": 10, "disagree": 0, "too_close_to_tell": 5}, "mean_difference": 0.13, "mean_absolute_difference_as_percent_of_the_mean_size": 16.7, "mean_absolute_difference_in_changes_between_members_as_percent_of_their_mean_size": 19.7}}}, {"quantity": "change in the ideal work of separation, in eV for each guest, when the boundary is parted into two free faces, with the guest in its lowest form on or just under either face", "methods_and_checks": ["r²SCAN relaxations, from a learned potential's search, with the other methods as single points on those structures, scaled to their own lattices. They're at 0 K, with one guest in a small periodic cell. A guest is kept to its named sort of site, in the bulk too, though it may prefer another. In our tests on 6 cases in conducting compounds, twice the area moved the lowest segregation energy by 0.03 eV on average (3% of the mean size, and at most 0.05 eV), and the change in the work of separation by 0.02 eV on average (2% of the mean size, and at most 0.03 eV). Harder searches on other potentials found a form over 0.05 eV lower, in the bulk or at the boundary, in 1 of 20 random cases, and on the faces in 1 of 20. The wider cells were of NiAl, RuAl and TiN, the searches were in those, ZrN and TaN, and neither had a silicide or an antisite. Too few measurements could be compared to pass or fail our changes to cohesion in conducting compounds. r²SCAN had the right sign for 0 of 2 guests that mechanical tests find to strengthen NiAl's boundaries, or for 2 of 2 with the guest left where the cut finds it. No other compound was checked."], "members": [{"member": "Σ3 (112)[1-10] symmetric tilt boundary", "note": "A form at the boundary that relaxed about 0.4 eV lower isn't counted, since in it the guest or a host's atom moved to the other element's site. ", "r²SCAN": 0.08, "PBEsol": 0.1, "RPBE": 0.1}, {"member": "Σ3 (111)[1-10] symmetric tilt boundary", "note": "So its faces are metastable, and the value of a guest that disturbs them is unsure by up to about 0.7 eV.", "r²SCAN": -0.2, "PBEsol": -0.17, "RPBE": -0.26}, {"member": "Σ7 (321)[-111] symmetric tilt boundary", "r²SCAN": 0.33, "PBEsol": 0.35, "RPBE": 0.29}, {"member": "Σ5 (210)[001] symmetric tilt boundary", "note": "In r²SCAN, on the faces, the cell without the guest is magnetic, which may be an artefact.", "r²SCAN": 0.93, "PBEsol": 0.77, "RPBE": 0.76}, {"member": "Σ9 (221)[1-10] symmetric tilt boundary", "r²SCAN": 0.18, "PBEsol": 0.18, "RPBE": 0.21}, {"member": "Σ5 (310)[001] symmetric tilt boundary", "note": "In r²SCAN, on the faces, the cell without the guest is magnetic, which may be an artefact.", "r²SCAN": 0.29, "PBEsol": 0.26, "RPBE": 0.25}], "agreement": {"margin": 0.05, "all methods": {"on_each_member's_sign": {"agree": 6, "disagree": 0}, "on_each_pair's_order": {"agree": 13, "disagree": 0, "too_close_to_tell": 2}}, "PBEsol against r²SCAN": {"on_each_member's_sign": {"agree": 6, "disagree": 0}, "on_each_pair's_order": {"agree": 14, "disagree": 0, "too_close_to_tell": 1}, "mean_difference": -0.02, "mean_absolute_difference_as_percent_of_the_mean_size": 12.9, "mean_absolute_difference_in_changes_between_members_as_percent_of_their_mean_size": 17.2}, "RPBE against r²SCAN": {"on_each_member's_sign": {"agree": 6, "disagree": 0}, "on_each_pair's_order": {"agree": 13, "disagree": 0, "too_close_to_tell": 2}, "mean_difference": -0.0433, "mean_absolute_difference_as_percent_of_the_mean_size": 17.9, "mean_absolute_difference_in_changes_between_members_as_percent_of_their_mean_size": 19.0}}}]}